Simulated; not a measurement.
{"formula": "Sc4Ir5Al", "space_group": "P4/mmm", "property": "electric field gradients and quadrupole couplings", "method": {"name": "r²SCAN", "program": "dft", "known_error": "These runs use's own PAW data, which differ from the ground state's."}, "notes": ["The gradients are for atoms at rest. Vzz is the tensor's principal value of largest size. A coupling is the size of eQVzz/h, for the isotope's tabulated quadrupole moment Q (Stone, IAEA, INDC(NDS)-0833, 2021). A site's number counts its element's sites in the structure's order.", "Spin–orbit coupling is left out, which can move the gradients at and beside Ir. In our tests it moved some heavy elements' by next to nothing, and Bi's in Bi₂Se₃ by over half."], "caution": "Some of these results are doubtful; see the notes after them.", "values": {"sites": {"Sc1": {"Vzz_1e21_V_per_m2": -0.02}, "Sc2": {"Vzz_1e21_V_per_m2": 0.3, "asymmetry": 0.0, "isotope": "45Sc", "quadrupole_coupling_size_MHz": 1.6, "highest_NQR_line_MHz": 0.342}, "Ir1": {"Vzz_1e21_V_per_m2": 3.97, "asymmetry": 0.0, "Vzz_axis": "along c", "isotope": "191Ir", "quadrupole_coupling_size_MHz": 78.3, "highest_NQR_line_MHz": 39.1}, "Ir2": {"Vzz_1e21_V_per_m2": 3.87, "asymmetry": 0.0, "Vzz_axis": "along c", "isotope": "191Ir", "quadrupole_coupling_size_MHz": 76.3, "highest_NQR_line_MHz": 38.1}, "Ir3": {"Vzz_1e21_V_per_m2": -12.9, "asymmetry": 0.0, "Vzz_axis": "along c (towards a neighbouring Ir)", "isotope": "191Ir", "quadrupole_coupling_size_MHz": 255, "highest_NQR_line_MHz": 128}, "Al": {"Vzz_1e21_V_per_m2": -0.92, "asymmetry": 0.0, "isotope": "27Al", "quadrupole_coupling_size_MHz": 3.27, "highest_NQR_line_MHz": 0.981}}}, "structure": {"cell": {"a": 3.172, "c": 15.829}, "sites": [["Sc", "2g", 0, 0, 0.1023], ["Sc", "2g", 0, 0, 0.3068], ["Ir", "1c", 0.5, 0.5, 0], ["Ir", "2h", 0.5, 0.5, 0.2046], ["Ir", "2h", 0.5, 0.5, 0.4096], ["Al", "1b", 0, 0, 0.5]], "relaxed_in": "r²SCAN", "starting_structure": "a calculated one from the Alexandria database"}, "ground_state": {"method": "r²SCAN", "program": "dft", "energy_above_hull_meV_per_atom": 23, "magnetic_order": "none"}, "notes_on_the_results": {"notes": ["By Löwdin's projections in the DFT code, Ir1's d orbitals hold 8.11 electrons, and dxy + dx²−y² − (dxz + dyz)/2 − dz² is +0.01, with z along the axis of Vzz; Ir2's d orbitals hold 8.10 electrons, and dxy + dx²−y² − (dxz + dyz)/2 − dz² is +0.01, with z along the axis of Vzz; Ir3's d orbitals hold 8.15 electrons, and dxy + dx²−y² − (dxz + dyz)/2 − dz² is −0.03, with z along the axis of Vzz. These counts move charge from anions to cations, so they compare only between sites with like neighbours, and to about 0.03 electron. A positive imbalance makes Vzz more positive, but uneven p orbitals, which aren't counted, often outweigh it.", "The gradient at Ir1, Ir2 and Ir3 is less sure than the known error says.", "At Sc1, Sc2 and Al, a coarser mesh of k-points may change the gradient by up to a quarter, or by 0.04 × 10²¹ V/m² where it is small.", "At Sc1 the asymmetry comes out as 0.00, and 45Sc's coupling and highest NQR line as 0.093 and 0.02 MHz. Only Vzz is given as a value, and it shows only that the gradient is near zero, since in a metal so small a one may be mostly the k-mesh's noise."]}, "run_times": {"this_property": ["r²SCAN single point with electric field gradients (10 atoms, 2,592 k-points): 3.2 min on 4 vCPUs (Intel Xeon).", "r²SCAN single point with electric field gradients on a coarser k-mesh as a check (10 atoms, 1,176 k-points): 41 s on 4 vCPUs (Intel Xeon).", "r²SCAN single point (10 atoms, 576 k-points): 26 s on 4 vCPUs (Intel Xeon).", "Together these used 17 vCPU-minutes."]}}